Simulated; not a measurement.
{"formula": "NaP", "space_group": "P2_12_12_1", "property": "point defect", "of": {"defect": "interstitial H"}, "method": {"name": "HSE06 supercell at one k-point, with the atoms held where r²SCAN left them after a search in PBEsol, and corrected for its size", "program": "VASP 6.6.1, with our DFT code for the band gap and the permittivities, and pydefect 0.10.1 for the correction"}, "notes": ["Charges from +1 to −1 were calculated, in a supercell of 64 atoms whose images lie 11.7 Å apart. There, at one mean-value k-point, away from Γ, VASP relaxed 13 defect structures with PBEsol, and then, with r²SCAN, the best at each charge that the defect held. A relaxation stops, often at its first step in the second functional, once it is predicted to gain under 4 meV more in the first or 8 meV in the second, and that gain is counted. One that runs out of steps may have up to 50 meV left. The size correction (after Kumagai and Oba) uses a static permittivity of 10.4 to 14.3 by axis.", "Only its likeliest places were calculated, so a lower one may have been missed. Only the nearest neighbours are listed, so longer bonds may be left out.", "The remaining notes are on the crystal's structure and ground state.", "The gap in r²SCAN is typically 20 to 30% too narrow, by our tests."], "caution": "Some of these results are doubtful; see the notes after them.", "values": {"host_band_gap_eV": 1.55, "stable_charges": [1, -1], "transition_levels": [{"charges": "+1/-1", "above_valence_band_eV": 1.04, "below_conduction_band_eV": 0.51}]}, "structure": {"cell": {"a": 5.605, "b": 6.02, "c": 10.084}, "sites": [["Na", "4a", 0.1149, 0.1125, 0.4185], ["Na", "4a", 0.1557, 0.3349, 0.7843], ["P", "4a", 0.1121, 0.5566, 0.5338], ["P", "4a", 0.1543, 0.1798, 0.1166]], "relaxed_in": "r²SCAN", "starting_structure": "a measured one from the Crystallography Open Database"}, "ground_state": {"method": "r²SCAN", "program": "our DFT code", "energy_above_hull_meV_per_atom": 0, "magnetic_order": "none"}, "notes_on_the_results": {"notes": ["VASP then ran HSE06 on four of the defect's structures and on the perfect cell, with the atoms held. Those are the states that were stable in r²SCAN or might become so, and the hybrid hasn't tested any other charge. The valence-band top is the perfect cell's highest level, moved by r²SCAN's step from its k-point to the true top, and the gap of 1.6 eV is HSE06's by our DFT code.", "As the Fermi level rises through the gap, the defect's charge goes from +1 to −1. (+1/−1) lies 1.04 eV above the valence-band top and 0.51 eV below the conduction-band bottom. It takes more than one electron at once (negative U), and there the charge 0 lies 0.30 eV higher.", "Counting from the valence-band top, the study from r²SCAN's energies, in the same gap, has (+1/−1) at 1.02 eV.", "At a charge of +1, it has 1 P at 1.46 Å. At a charge of −1, it has 1 P at 1.49 Å.", "Another form of this crystal is 4 meV per atom lower, so this one may be unstable to a distortion that this supercell can't hold."], "on_the_method": {"known_error": "This sort of defect wasn't checked systematically, but donors' levels deeper than 0.1 eV were 0.3 eV from measured ones on average, and anion vacancies' 0.5 eV."}}, "run_times": {"this_property": ["Our DFT code, r²SCAN single point (16 atoms, 36 k-points): 12 s on 4 vCPUs (AMD EPYC).", "Our DFT code, HSE06 single point (16 atoms, 75 k-points): 2.2 min on 16 vCPUs (AMD EPYC).", "Our DFT code, r²SCAN single point with band energies (16 atoms, 75 k-points, bands at 4 k-points): 16 s on 4 vCPUs (AMD EPYC).", "Our DFT code, r²SCAN DFPT Γ-point phonons, permittivity and Born charges with their ground state (16 atoms, 64 k-points, further k-points of its own for the field's response): 80 s on 16 vCPUs (AMD EPYC).", "pydefect, finite-size charge corrections, 28 runs: 2 to 6 s each on 4 vCPUs (AMD EPYC), summing to 86 s.", "Its runs, timed or not, include those on the perfect crystal, and the semilocal search for the defect's structures."]}}